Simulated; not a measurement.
{"step": "HI* → H* + I*", "covered_by": "(Cp)*, 3 in the cell, or 1.9 a nm²", "abbreviations": {"Cp": "cyclopentadienyl, C5H5"}, "face": "Ir(111)", "about": "Part of a network of reactions for the thermal atomic layer deposition of Ir on itself. The slab was cut from the crystal at rev-vdW-DF2's lattice (a = 3.859 Å), and is 11.1 Å thick, with its lowest 67% of atoms held. In rev-vdW-DF2's tests of this slab with Cl, CO and an adatom, a finer k-mesh than the energies' moved an energy of adsorption by up to 0.02 eV (1.0%), a wider cell (where the site was the same) by 0.05 eV (2.3%), and more held layers by 0.06 eV (2.9%), where the percentages are of those energies' mean size.", "method": "Plane-wave PAW DFT in our DFT code. rev-vdW-DF2 made the structures and vibrations, from starts that learned potentials proposed, and r²SCAN+rVV10, optB88-vdW and RPBE are single points on those structures. optB88-vdW is close kin to rev-vdW-DF2, so their agreement shows little. RPBE has no dispersion, so it binds large fragments too weakly, to the slab and to each other. A star marks what is adsorbed. Energies are electronic, with no zero-point energy unless they say so. PET-MAD ran with D3 dispersion. The slab is Ir150, with its lowest 100 atoms held, in a cell of 1.61 nm² by 30 Å, with a dipole correction. Its k-mesh is 2×2 shifted for structures and 3×3 shifted for energies, which are extrapolated from a Gaussian smearing of 0.2 eV. Each energy had a search for lower electronic states. rev-vdW-DF2's also tested for a magnet, and the other methods have spin only where it found one. In a bond or a structure the slab's atoms are marked (s) and the layer's (l), and z is from the slab's highest atom under the layer alone. Atoms count as bonded within 1.22 times the sum of their covalent radii plus 0.1 Å, and hollows of different stacking aren't told apart. Wavenumbers are with the slab held still, so by the reduced mass the stretch of a bond to one of its atoms is too low, by up to about half where that atom is much the lighter. The layer is held still too, so the stretch of a heavy atom's bond to one of its light atoms can be several times too low. The layer's copies are spectators, and whatever the equation names is added to them. Every structure has that same count, which stay whole on the slab but are arranged anew, and its energy is taken against the layer alone, as its own search arranged it, which needn't be the lowest way. What is added can squeeze the spectators into the rest of a small cell, which can cost more than on a wide face at this coverage. Only a metal atom that is added, bare or in a complex, may bond to spectators, and not if one of its ligands is their like. Any other bond to one counts as another species, and so as another step. Whether such a layer would form, or last at a process's temperature, isn't tested here. Each reactant and product is at its lowest found, in a cell of its own with the whole layer.", "the_layer_alone_in_rev-vdW-DF2": {"copies_by_their_bonds": {"C to 1 Ir (×5)": 3}}, "search": "The learned potential PET-MAD began 18 scans and 40 guesses with the bonds half made, tried tops in 80 further arrangements of the spectators, and refined the lowest. DFT tried 3 of its lowest paths, and a lower one may exist. Moves between sites, of the spectators too, are taken to be faster than the step.", "known_errors": ["Against 15 barriers of small molecules on Ru, Rh, Ir and NiAl, derived from measurements (three are those of functionals that match molecular beams, one of them RPBE), the mean absolute error was 0.41 eV (46% of the mean size) in rev-vdW-DF2, 0.50 (55%) in r²SCAN+rVV10, 0.35 (39%) in optB88-vdW and 0.16 (18%) in RPBE. On average rev-vdW-DF2 put the 7 from the gas 0.56 eV (77%) too low, the 5 splittings on the surface 0.29 eV (31%) too low and the 3 recombinations 0.28 eV (22%) too high. In rev-vdW-DF2, 29 differences between them of over 0.2 eV (0.87 on average) were 58% off, and 86% had the right sign. So rev-vdW-DF2 missed our pass mark (0.2 eV and 25%, with differences under 50% off and 85% right in sign). RPBE met it. Trends between faces are barely tested. No measured case had a halogen, a precursor or a large ligand, or was on Mo or a silicide.", "That check is of clean faces. Among spectators only two values were checked, water's binding among O on Ru and CO's barrier to burning among O on Rh (with 0.44 of a layer, against the measured 0.5), and the mean absolute error was 0.18 eV (20% of the mean size) in rev-vdW-DF2, 0.33 (37%) in r²SCAN+rVV10, 0.18 (21%) in optB88-vdW and 0.27 (30%) in RPBE. These are too few for a pass.", "A lower arrangement may exist. A fragment that is no step's reactant has seldom had such a start.", "Of 161 random states and tops on covered faces, a search twice as long from another seed found one lower by over 0.1 eV for 29 (18%), by 1.12 eV at most, and only a higher one for 25. It found one for 1 of the 2 that had none.", "In 14 random cases with no spin in the narrower cells, VASP's r²SCAN+rVV10 gave the saddles' heights over their two ends within 0.008 eV of this program's on average (1.0% of their mean size), and 0.04 eV at worst."], "outcome": "The top is a saddle that was converged on DFT's forces, with a negative curvature along its mode. DFT relaxations from its two sides gave the structures before and after it. Those could stop at 0.05 eV/Å, so either may be a shelf and no true minimum. The saddle's mode hardly changes the reacting I–H distance, so it's mainly another motion, such as a turn, a slide or an approach to the slab.", "top_above_the_reactants_eV": {"covered": {"rev-vdW-DF2": 0.18, "r²SCAN+rVV10": 0.13, "optB88-vdW": 0.25, "RPBE": 0.31, "range": "0.18 eV, 83% of their mean size (0.12 eV without RPBE)"}}, "top_above_the_free_molecule_eV": {"covered": {"rev-vdW-DF2": -0.29, "r²SCAN+rVV10": -0.42, "optB88-vdW": -0.29, "RPBE": 0.39, "range": "0.81 eV, 233% of their mean size (0.13 eV without RPBE)", "signs": "differ, but only by RPBE's"}}, "top_above_the_products_eV": {"covered": {"rev-vdW-DF2": 2.03, "r²SCAN+rVV10": 2.31, "optB88-vdW": 1.96, "RPBE": 1.71, "range": "0.60 eV, 30% of their mean size (0.35 eV without RPBE)"}}, "reaction_energy_eV": {"covered": {"rev-vdW-DF2": -1.85, "r²SCAN+rVV10": -2.17, "optB88-vdW": -1.72, "RPBE": -1.4, "range": "0.77 eV, 43% of their mean size (0.45 eV without RPBE)", "signs": "agree"}, "clean": {"rev-vdW-DF2": -1.79, "r²SCAN+rVV10": -2.01, "optB88-vdW": -1.71, "RPBE": -1.63}}, "rates": {"about": "By transition-state theory, at kT/h over the highest in free energy of the top and the two sides, with no tunnelling, diffusion or count of equivalent paths. Where two fragments meet, a constant is per site, and is to be multiplied by both coverages. The adsorbate's atoms vibrate harmonically on a rigid slab, with imaginary modes and those under 50 cm⁻¹ raised to that, which understates the entropy of what is loosely bound. They leave out the layer's own vibrations and the entropy of its arrangements.", "°C": [200, 300, 400], "forward": {"rev-vdW-DF2_zero_point_change_to_the_top_eV": -0.02, "rev-vdW-DF2_prefactor_over_the_top_at_300_°C_per_s": "1.9e+12", "log10_rate_constant_per_s": {"rev-vdW-DF2": [10.6, 10.9, 11.1], "r²SCAN+rVV10": [11.1, 11.3, 11.5], "optB88-vdW": [9.9, 10.3, 10.6], "RPBE": [9.2, 9.7, 10.1], "range": [1.9, 1.6, 1.4], "range_without_RPBE": [1.2, 1.0, 0.9]}}, "backward": {"rev-vdW-DF2_zero_point_change_to_the_top_eV": -0.07, "rev-vdW-DF2_prefactor_over_the_top_at_300_°C_per_s": "1.4e+13", "log10_rate_constant_per_s": {"rev-vdW-DF2": [-7.9, -4.1, -1.5], "r²SCAN+rVV10": [-10.8, -6.6, -3.6], "optB88-vdW": [-7.1, -3.6, -1.0], "RPBE": [-4.4, -1.3, 0.9], "range": [6.4, 5.3, 4.5], "range_without_RPBE": [3.7, 3.0, 2.6]}}, "from_the_gas": {"about": "Of an ideal gas that is trapped at every collision, and then either leaves or takes this step, on 15 sites a nm². It assumes a free way to where the path begins, which may be a ready hole in the layer, so the real chance may be orders of magnitude lower.", "collisions_per_site_and_s_at_10_Pa": [7100.0, 6500.0, 6000.0], "log10_chance_per_collision_if_the_way_in_is_free": {"rev-vdW-DF2": [-0.1, -0.2, -0.3], "r²SCAN+rVV10": [0.0, 0.0, 0.0], "optB88-vdW": [-0.1, -0.2, -0.3], "RPBE": [-6.5, -5.7, -5.1], "range": [6.5, 5.7, 5.1], "range_without_RPBE": [0.1, 0.2, 0.3]}}}, "in_rev-vdW-DF2": {"apart": {"HI*": "no bond to the slab", "H*": "H to 1 Ir", "I*": "I to 3 Ir"}, "along_the_path": {"before": {"eV_against_the_top_on_the_structures_mesh": -0.07, "parting_I1–H2_Å": 1.69, "bonded": "I to 1 Ir"}, "top": {"eV_against_the_top_on_the_structures_mesh": 0.0, "parting_I1–H2_Å": 1.69, "bonded": "I to 1 Ir"}, "after": {"eV_against_the_top_on_the_structures_mesh": -1.88, "parting_I1–H2_Å": 4.16, "bonded": "I to 3 Ir; H to 1 Ir"}}, "at_the_top": {"bonds_to_the_slab_Å": {"I1–Ir(s)": [2.71]}, "own_bonds_Å": {"I1–H2": 1.69}, "bader_charge_e": 0.15, "bader_charges_e": {"I1": 0.2, "H2": -0.04}, "work_function_eV": {"the_layer_alone": 4.04, "with_it": 3.88}, "wavenumbers_cm-1": "224i 52 79 84 278 1719", "to_the_nearest_spectators_Å": ["I1–H(l) 2.84", "I1–H(l) 3.13", "I1–H(l) 4.37"], "structure_Å": "I1 0.00 0.00 2.55; H2 0.87 1.44 2.50; Ir(s) -0.30 0.15 -0.14; H(l) -1.39 2.47 2.58; H(l) 2.71 -1.57 2.49; H(l) -1.88 -3.95 2.47"}}, "notes": ["HI* is bound differently on the clean face (I to 1 Ir), so the two faces' values are of unlike states.", "Some of the clean face's values are from a cell of another width."], "doubts": ["The barrier to getting through the layer from the gas has no estimate here, and may be what limits this step.", "Some of these results are doubtful; see the notes after them."], "notes_on_the_results": {"doubts": ["In rev-vdW-DF2 2 of 4 starts of HI* on the clean face didn't stay as they were. The lowest of those became H* + I*, 1.78 eV below the given state, which may be short-lived."]}, "run_times": ["a search for a fragment's layers with the learned potential PET-MAD (230 atoms): 4,885 s on 16 vCPUs (AMD EPYC).", "anneals by molecular dynamics, and relaxations with a learned potential, and not DFT (180 atoms): 146 s on one shared H100.", "relaxations with a learned potential, and not DFT (180 atoms): 1 s on one shared H100.", "rev-vdW-DF2 relaxation of a slab in our DFT code, 5 runs (180 atoms): 215 to 403 s each on 16 vCPUs (AMD EPYC, Intel Xeon).", "a run of our DFT code that needed more memory, 2 runs (180 to 182 atoms): 338 to 376 s each on 16 vCPUs (AMD EPYC).", "rev-vdW-DF2 single point on a slab in our DFT code, with a search for lower electronic states, 2 runs (180 to 182 atoms): 884 to 1,259 s each on 32 vCPUs (AMD EPYC).", "a search for a fragment's poses with the learned potential PET-MAD (152 atoms): 255 s on 16 vCPUs (AMD EPYC).", "a search for a fragment's poses among spectators with the learned potential PET-MAD (182 atoms): 563 s on 16 vCPUs (Intel Xeon).", "a search for a step's saddles with the learned potential PET-MAD (182 atoms): 2,959 s on 16 vCPUs (Intel Xeon).", "rev-vdW-DF2 search for a saddle and its ends in our DFT code, with the learned potential PET-MAD choosing the steps (182 atoms): 7,266 s on 16 vCPUs (Intel Xeon).", "r²SCAN+rVV10 single point on a slab in our DFT code, with a search for lower electronic states, 2 runs (180 to 182 atoms): 746 to 2,541 s each on 16 vCPUs (AMD EPYC, Intel Xeon).", "optB88-vdW single point on a slab in our DFT code, with a search for lower electronic states, 2 runs (180 to 182 atoms): 331 to 951 s each on 16 vCPUs (AMD EPYC, Intel Xeon).", "RPBE single point on a slab in our DFT code, with a search for lower electronic states, 2 runs (180 to 182 atoms): 235 to 276 s each on 16 vCPUs (AMD EPYC).", "rev-vdW-DF2 single point on a slab in our DFT code, with a search for lower electronic states (180 atoms): 118 s on 16 vCPUs (AMD EPYC).", "rev-vdW-DF2 force constants of an adsorbate by finite differences in our DFT code (182 atoms): 791 s on 16 vCPUs (AMD EPYC)."]}